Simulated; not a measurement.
{"formula": "YScTi2Ge2", "space_group": "P4mm", "property": "electric field gradients and quadrupole couplings", "method": {"name": "r²SCAN", "program": "dft", "known_error": "In our tests on 74 crystals, none a known magnet or with a U, 83 quadrupole couplings lay typically 10% from the measured ones, but small ones can be far off, and in four salts with nearly degenerate d orbitals Fe's Mössbauer splittings were mostly 1.6 to 3 times too large."}, "notes": ["The gradients are for atoms at rest. Vzz is the tensor's principal value of largest size. A coupling is the size of eQVzz/h, for the isotope's tabulated quadrupole moment Q (Stone, IAEA, INDC(NDS)-0833, 2021). A site's number counts its element's sites in the structure's order.", "The gradients are those of the magnetic state, whose order, uneven filling of the orbitals or slight distortion can give a site a gradient or an asymmetry that the structure's symmetry forbids. Where it makes a site's atoms differ, the largest is given. An NQR line leaves out the hyperfine field of that order, which would split it.", "The remaining notes are on the crystal's structure and ground state.", "r²SCAN can give a metal moments that are too large, or that the real one lacks, and can choose the wrong order."], "caution": "Some of these results are doubtful; see the notes after them.", "values": {"sites": {"Y": {"Vzz_1e21_V_per_m2": -3.89, "asymmetry": 0.0}, "Sc": {"Vzz_1e21_V_per_m2": -1.49, "asymmetry": 0.0, "Vzz_axis": "along c (towards a neighbouring Ge)", "isotope": "45Sc", "quadrupole_coupling_size_MHz": 7.95, "highest_NQR_line_MHz": 1.7}, "Ti": {"Vzz_1e21_V_per_m2": -0.32, "asymmetry": 0.22, "isotope": "49Ti", "quadrupole_coupling_size_MHz": 1.91, "highest_NQR_line_MHz": 0.408}, "Ge1": {"Vzz_1e21_V_per_m2": -1.06, "asymmetry": 0.0, "isotope": "73Ge", "quadrupole_coupling_size_MHz": 5.02, "highest_NQR_line_MHz": 0.836}, "Ge2": {"Vzz_1e21_V_per_m2": 3.22, "asymmetry": 0.0, "isotope": "73Ge", "quadrupole_coupling_size_MHz": 15.3, "highest_NQR_line_MHz": 2.54}}}, "structure": {"cell": {"a": 3.978, "c": 7.55}, "sites": [["Y", "1a", 0, 0, 0], ["Sc", "1b", 0.5, 0.5, 0.3071], ["Ti", "2c", 0.5, 0, 0.6427], ["Ge", "1a", 0, 0, 0.3944], ["Ge", "1b", 0.5, 0.5, 0.8931]], "relaxed_in": "r²SCAN", "starting_structure": "a calculated one from the Open Quantum Materials Database"}, "ground_state": {"method": "r²SCAN", "program": "dft", "energy_above_hull_meV_per_atom": 13, "magnetic_order": "antiferromagnetic"}, "notes_on_the_results": {"notes": ["At Y, Ti, Ge1 and Ge2, a coarser mesh of k-points may change the gradient by up to a quarter, or by 0.04 × 10²¹ V/m² where it is small."]}, "run_times": {"this_property": ["r²SCAN single point with electric field gradients, 2 runs (12 atoms, spin-polarised): 36 s (392 k-points) and 52 s (768 k-points) on 16 vCPUs (AMD EPYC)."]}}